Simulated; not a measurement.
{"step": "SiCl2CH3* → CH3* + SiCl2*", "face": "Ru(0001)", "about": "Part of a network of reactions for the thermal atomic layer deposition of Ru on itself. The slab was cut from the crystal at rev-vdW-DF2's lattice (a = 2.711, c = 4.276 Å), and is 6.4 Å thick, with its lowest 50% of atoms held. In rev-vdW-DF2's tests of this slab with Cl, CO and an adatom, a finer k-mesh than the energies' moved an energy of adsorption by up to 0.01 eV (0.5%), a wider cell (where the site was the same) by 0.01 eV (0.6%), and more held layers by 0.07 eV (3.3%), where the percentages are of those energies' mean size.", "method": "Plane-wave PAW DFT in our DFT code. rev-vdW-DF2 made the structures and vibrations, from starts that learned potentials proposed, and r²SCAN+rVV10, optB88-vdW and RPBE are single points on those structures. optB88-vdW is close kin to rev-vdW-DF2, so their agreement shows little, and RPBE has no dispersion, so it binds large fragments too weakly. A star marks what is adsorbed. Each fragment is alone in its cell on a clean face, where a film that grows is crowded and rough. Energies are electronic, with no zero-point energy unless they say so. The slab is Ru64, with its lowest 32 atoms held, in a cell of 1.02 nm² by 25 Å, with a dipole correction. Its k-mesh is 2×2 shifted for structures and 3×3 shifted for energies, which are extrapolated from a Gaussian smearing of 0.2 eV. Each energy had a search for lower electronic states. rev-vdW-DF2's also tested for a magnet, and the other methods have spin only where it found one. Wavenumbers are with the slab held still, so by the reduced mass the stretch of a bond to one of its atoms is too low, by up to about half where that atom is much the lighter. Reactants and products are each at their lowest found, and apart, from runs that aren't among those timed here. Atoms count as bonded within 1.22 times the sum of their covalent radii plus 0.1 Å, and hollows of different stacking aren't told apart.", "search": "The learned potential PET-MAD began 18 scans and 40 guesses with the bonds half made, and refined the lowest, which it also tried at 24 other places. Another learned potential climbed from 32 copies of the lowest tops. DFT tried 1 of the lowest paths, and a lower one may exist. Moves between sites and conformers are taken to be faster than the step. One calculator jumped between all these structures, which is the likely cause of any warning on its trajectory's energy.", "known_errors": ["Against 15 barriers of small molecules on Ru, Rh, Ir and NiAl, derived from measurements (three are those of functionals that match molecular beams, one of them RPBE), the mean absolute error was 0.41 eV (46% of the mean size) in rev-vdW-DF2, 0.50 (55%) in r²SCAN+rVV10, 0.35 (39%) in optB88-vdW and 0.16 (18%) in RPBE. On average rev-vdW-DF2 put the 7 from the gas 0.56 eV (77%) too low, the 5 splittings on the surface 0.29 eV (31%) too low and the 3 recombinations 0.28 eV (22%) too high. In rev-vdW-DF2, 29 differences between them of over 0.2 eV (0.87 on average) were 58% off, and 86% had the right sign. So rev-vdW-DF2 missed our pass mark (0.2 eV and 25%, with differences under 50% off and 85% right in sign). RPBE met it. Trends between faces are barely tested. No measured case had a halogen, a precursor or a large ligand, or was on Mo or a silicide.", "A random 162 steps were searched again on PET-MAD alone, about three times as hard and from another seed. In rev-vdW-DF2 its top was over 0.1 eV lower (about 14% of a typical barrier) in 24, and that much higher in 11. Only 10 of the lower ones were converged saddles that lead to the products, and those were at most 0.5 eV lower.", "As a test of the program alone, VASP made r²SCAN+rVV10 single points on the same structures for 1099 steps of smaller fragments without spin. Its barriers differed from our DFT code's by a mean 0.004 eV (0.6% of their mean size), and by at most 0.03."], "outcome": "The top is a saddle that was converged on DFT's forces, with a negative curvature along its mode. DFT relaxations from its two sides gave the structures before and after it. Those could stop at 0.05 eV/Å, so either may be a shelf and no true minimum.", "top_above_the_reactants_eV": {"rev-vdW-DF2": 0.72, "r²SCAN+rVV10": 0.71, "optB88-vdW": 0.78, "RPBE": 0.76, "range": "0.07 eV, 9% of their mean size (0.07 eV without RPBE)"}, "reaction_energy_eV": {"rev-vdW-DF2": -0.07, "r²SCAN+rVV10": -0.1, "optB88-vdW": 0.07, "RPBE": 0.03, "range": "0.17 eV, of values near zero (0.17 eV without RPBE)", "signs": "differ"}, "rates": {"about": "By transition-state theory, at kT/h over the highest in free energy of the top and the two sides, with no tunnelling, diffusion or count of equivalent paths. Where two fragments meet, a constant is per site, and is to be multiplied by both coverages. The adsorbate's atoms vibrate harmonically on a rigid slab, with imaginary modes and those under 50 cm⁻¹ raised to that, which understates the entropy of what is loosely bound.", "°C": [200, 300, 400], "forward": {"rev-vdW-DF2_zero_point_change_to_the_top_eV": -0.05, "rev-vdW-DF2_prefactor_over_the_top_at_300_°C_per_s": "1.6e+12", "log10_rate_constant_per_s": {"rev-vdW-DF2": [5.0, 6.3, 7.2], "r²SCAN+rVV10": [5.1, 6.4, 7.2], "optB88-vdW": [4.4, 5.8, 6.7], "RPBE": [4.6, 5.9, 6.9], "range": [0.7, 0.6, 0.5], "range_without_RPBE": [0.7, 0.6, 0.5]}}, "backward": {"rev-vdW-DF2_zero_point_change_to_the_top_eV": 0.04, "rev-vdW-DF2_prefactor_over_the_top_at_300_°C_per_s": "3.1e+12", "log10_rate_constant_per_s": {"rev-vdW-DF2": [3.6, 5.2, 6.3], "r²SCAN+rVV10": [3.4, 5.0, 6.1], "optB88-vdW": [4.4, 5.9, 6.8], "RPBE": [4.3, 5.7, 6.7], "range": [1.0, 0.9, 0.7], "range_without_RPBE": [1.0, 0.9, 0.7]}}}, "in_rev-vdW-DF2": {"apart": {"SiCl2CH3*": "Si to 1 Ru; Cl to 1 Ru (×2)", "CH3*": "C to 3 Ru", "SiCl2*": "Cl to 1 Ru; Si to 3 Ru"}, "along_the_path": {"before": {"eV_against_the_top_on_the_structures_mesh": -0.73, "parting_C1–Si5_Å": 1.87, "bonded": "Si to 1 Ru; Cl to 1 Ru (×2)"}, "top": {"eV_against_the_top_on_the_structures_mesh": 0.0, "parting_C1–Si5_Å": 2.23, "bonded": "C to 1 Ru; Si to 3 Ru; Cl to 1 Ru"}, "after": {"eV_against_the_top_on_the_structures_mesh": -0.51, "parting_C1–Si5_Å": 2.96, "bonded": "C to 2 Ru; H to 1 Ru; Si to 3 Ru; Cl to 1 Ru"}}, "at_the_top": {"bonds_to_the_slab_Å": {"C1–Ru(s)": [2.31], "Si5–Ru(s)": [2.33, 2.38, 2.86], "Cl7–Ru(s)": [2.52]}, "own_bonds_Å": {"C1–H2": 1.1, "C1–H3": 1.1, "C1–H4": 1.11, "C1–Si5": 2.23, "Si5–Cl6": 2.09, "Si5–Cl7": 2.22}, "bader_charge_e": -0.03, "bader_charges_e": {"C1": -0.43, "H2": 0.05, "H3": 0.04, "H4": 0.02, "Si5": 1.66, "Cl6": -0.72, "Cl7": -0.64}, "work_function_eV": {"clean": 5.3, "with_it": 5.13}, "d_band_centre_of_the_bonded_atoms_when_clean_eV": -1.46, "largest_move_of_a_slab_atom_Å": 0.15, "wavenumbers_cm-1": "166i 45 76 104 121 171 182 204 236 274 346 368 514 604 727 1188 1343 1372 2749 2929 3034", "structure_Å": "C1 0.00 0.00 2.35; H2 0.47 -0.55 3.18; H3 -0.87 0.55 2.72; H4 0.80 0.72 2.08; Si5 -0.78 -2.05 1.93; Cl6 -1.87 -2.05 3.71; Cl7 1.08 -3.10 2.56; Ru(s) -0.25 -0.59 0.13; Ru(s) -1.66 -3.05 0.02; Ru(s) 1.13 -3.04 0.05"}}, "run_times": ["a search for a fragment's poses with the learned potential PET-MAD (71 atoms): 347 s on 16 vCPUs (AMD EPYC).", "a search for a step's saddles with the learned potential PET-MAD (71 atoms): 1,741 s on 16 vCPUs (Intel Xeon).", "rev-vdW-DF2 search for a saddle and its ends in our DFT code, with the learned potential PET-MAD choosing the steps (71 atoms): 655 s on 16 vCPUs (AMD EPYC).", "rev-vdW-DF2 relaxation of a slab in our DFT code (64 atoms): 29 s on 16 vCPUs (AMD EPYC).", "rev-vdW-DF2 single point on a slab in our DFT code, with a search for lower electronic states, 3 runs (64 to 71 atoms): 18 to 401 s each on 16 vCPUs (AMD EPYC).", "r²SCAN+rVV10 single point on a slab in our DFT code, with a search for lower electronic states, 2 runs (64 to 71 atoms): 115 to 141 s each on 16 vCPUs (AMD EPYC).", "optB88-vdW single point on a slab in our DFT code, with a search for lower electronic states, 2 runs (64 to 71 atoms): 35 to 68 s each on 16 vCPUs (AMD EPYC).", "RPBE single point on a slab in our DFT code, with a search for lower electronic states, 2 runs (64 to 71 atoms): 31 to 56 s each on 16 vCPUs (AMD EPYC).", "searches for saddles and their ends with a learned potential, and not DFT (71 atoms): 21 s on one shared H100.", "rev-vdW-DF2 force constants of an adsorbate by finite differences in our DFT code, 2 runs (71 atoms): 470 to 605 s each on 16 vCPUs (AMD EPYC, Intel Xeon)."]}